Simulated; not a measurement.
{"formula": "LaPd2Sb", "space_group": "R-3m", "property": "Bader charges", "method": {"name": "r²SCAN, with Bader's analysis of the density", "program": "our DFT code", "known_error": "In our tests on over 100 crystals, our DFT code's and VASP's mean charges of an element differed by 0.01 e in the median, and by about 0.3 e at most, in perchlorates, where our DFT code's match a calculation with all the electrons."}, "notes": ["A Bader charge is not an oxidation state: in a salt it's usually smaller, and in an alloy it also counts how the atoms share the space.", "Our own script averages the atoms' charges, and gives any maximum of the density on a bond between two like atoms of a non-metal or metalloid to those atoms.", "Electrons between the atoms, as in an electride, count as an atom's unless the density has a maximum there.", "The values leave out spin–orbit coupling."], "values": {"mean_charges_e": {"La": 1.6, "Pd": -0.68, "Sb": -0.24}, "mean_basin_volumes_Å3": {"La": 22.0, "Pd": 21.1, "Sb": 25.6}}, "structure": {"cell": {"a": 4.649, "c": 14.368}, "sites": [["La", "3a", 0, 0, 0], ["Pd", "6c", 0, 0, 0.2096], ["Sb", "3b", 0, 0, 0.5]], "relaxed_in": "r²SCAN", "starting_structure": "a calculated one from the Alexandria database"}, "ground_state": {"method": "r²SCAN", "program": "our DFT code", "energy_above_hull_meV_per_atom": 106, "magnetic_order": "none"}, "run_times": {"this_property": ["Our DFT code, r²SCAN single point with Bader charges (4 atoms, 14×14×14 k-mesh): 24 s on 4 vCPUs (AMD EPYC)."]}}